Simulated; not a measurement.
{"formula": "BiAlTeO6", "space_group": "P312", "property": "lattice thermal conductivity", "of": {"temperature_K": 300}, "method": {"name": "the phonons' Boltzmann equation with three-phonon, four-phonon and isotope scattering, and wave-like tunnelling between branches, on forces from r²SCAN", "program": "The DFT code, phono3py 4.13 and FourPhonon 1.3, with our own scripts for the force constants", "known_error": "In our test of r²SCAN near 300 K on 44 crystals that are bonded in three dimensions, it lay typically 13% above single crystals' measured values and 50% above polycrystals', and one in ten was off by a factor of 2."}, "notes": ["The crystal is taken as perfectly ordered, and any mixing of its elements on one kind of site, as in a solid solution, would usually lower the conductivity, and greatly if their masses differ widely.", "The conductivity is a mean over directions, for the perfect lattice as it is at 0 K, whether or not that survives to this temperature.", "The force constants were fitted to the forces in 158 randomly displaced supercells, with Born charges found by perturbation theory with r²SCAN.", "The strongest bonds set the cubic forces' share, which says little of a loosely held atom.", "The carriers' medians are weighted by the heat that each mode carries, and that of the free path needn't be the product of the other two. These medians follow whichever modes still carry the heat, so more scattering can raise them.", "Branches are counted from the lowest at each wavevector.", "The phonons' mesh has 1,331 wavevectors, and a listed mode's share of the heat is that of all its equivalent wavevectors together. The modes nearest Γ also stand for the longer waves that the mesh misses, so their shares, and those of the lowest frequencies, depend on the mesh.", "Tunnelling between branches is in the conductivity, and is left out of the shares of the heat and of the medians.", "Wavevectors q are in the reciprocal axes of the conventional cell.", "The vibrations are calculated without spin–orbit coupling, which can shift them with such heavy atoms.", "The remaining notes are on the crystal's structure and ground state.", "With spin–orbit coupling a gap in r²SCAN is usually too narrow, so it needn't be nearer the real one than the gap without."], "structure": {"cell": {"a": 5.078, "c": 5.019}, "sites": [["Bi", "1a", 0, 0, 0], ["Al", "1d", "1/3", "2/3", 0.5], ["Te", "1f", "2/3", "1/3", 0.5], ["O", "6l", 0.0024, 0.3749, 0.2893]], "relaxed_in": "r²SCAN", "starting_structure": "a calculated one from the Open Quantum Materials Database"}, "values": {"conductivity_W_per_m_K": 6.7, "conductivity_by_axis_W_per_m_K": {"a": 7.4, "b": 7.4, "c": 5.3}, "isotopically_pure_conductivity_W_per_m_K": 6.8, "conductivity_in_100_nm_grains_W_per_m_K": 4.7, "conductivity_by_axis_within_one_100_nm_grain_W_per_m_K": {"a": 5.2, "b": 5.2, "c": 3.6}, "frequency_below_which_heat_is_carried_in_100_nm_grains_cm-1": {"50%": 105, "90%": 355}, "percent_of_heat_by_the_lowest_three_branches_in_100_nm_grains": 49, "lattice_thermal_diffusivity_mm2_per_s": 2.8, "isochoric_heat_capacity_MJ_per_m3_K": 2.42, "heat_carriers": {"median_free_path_nm": 22, "median_speed_km_per_s": 2.6, "median_lifetime_ps": 11, "percent_of_heat_capacity_that_carries_half_the_heat": 1.7}, "frequency_below_which_heat_is_carried_cm-1": {"50%": 70, "90%": 311}, "percent_of_heat_by_frequency_cm-1": {"0 to 50": 34, "50 to 100": 29, "100 to 150": 13, "150 to 200": 6, "200 to 250": 4, "250 to 300": 3, "300 to 350": 3, "350 to 400": 2, "400 to 450": 1, "over 450": 4}, "percent_of_heat_by_branch": {"1": 22, "2": 18, "3": 23, "4": 8, "5": 4, "6": 6, "7 to 27": 19}, "modes_that_carry_the_most_heat": [{"branch": 3, "at": "q = (1/11, 0, 0)", "equivalent_wavevectors": 6, "frequency_cm-1": 45, "speed_km_per_s": 6.2, "lifetime_ps": 33, "percent_of_heat": 6.1}, {"branch": 1, "at": "q = (1/11, 0, 1/11)", "equivalent_wavevectors": 12, "frequency_cm-1": 29, "speed_km_per_s": 3.0, "lifetime_ps": 86, "percent_of_heat": 6.0}, {"branch": 2, "at": "q = (1/11, 0, 1/11)", "equivalent_wavevectors": 12, "frequency_cm-1": 30, "speed_km_per_s": 3.6, "lifetime_ps": 40, "percent_of_heat": 4.2}, {"branch": 3, "at": "q = (1/11, 0, 1/11)", "equivalent_wavevectors": 12, "frequency_cm-1": 54, "speed_km_per_s": 5.6, "lifetime_ps": 14, "percent_of_heat": 3.6}, {"branch": 1, "at": "q = (1/11, 0, 0)", "equivalent_wavevectors": 6, "frequency_cm-1": 19, "speed_km_per_s": 2.6, "lifetime_ps": 88, "percent_of_heat": 2.8}, {"branch": 2, "at": "q = (1/11, 0, 0)", "equivalent_wavevectors": 6, "frequency_cm-1": 27, "speed_km_per_s": 3.7, "lifetime_ps": 38, "percent_of_heat": 2.5}, {"branch": 3, "at": "q = (0, 0, 1/11)", "equivalent_wavevectors": 2, "frequency_cm-1": 31, "speed_km_per_s": 5.1, "lifetime_ps": 58, "percent_of_heat": 2.2}, {"branch": 3, "at": "q = (1/11, 0, 2/11)", "equivalent_wavevectors": 12, "frequency_cm-1": 72, "speed_km_per_s": 4.4, "lifetime_ps": 11, "percent_of_heat": 1.4}], "heat_capacity_weighted_anharmonic_linewidth_percent_of_frequency": 1.2, "cubic_forces_at_classical_thermal_displacements_percent_of_harmonic": 13, "four_phonon_percent_of_heat_carrying_phonons_scattering": 7, "tunnelling_percent_of_conductivity": 3}, "ground_state": {"method": "r²SCAN", "program": "dft", "energy_above_hull_meV_per_atom": 0, "magnetic_order": "none"}, "notes_on_the_results": {"notes": ["The conductivity would be 7% higher without four-phonon scattering, and 1% lower in the relaxation-time approximation.", "Our own correction for the longest sound waves, which phono3py's mesh samples poorly, gives 11% of the conductivity.", "The grains' walls are taken to scatter every phonon. The conductivity in grains includes 0.20 W/(m K) of tunnelling, which was calculated again with the walls' scattering added to the modes' widths. The values by axis within one grain include tunnelling.", "By the fitted force constants, the lowest optical mode at Γ is 108 cm⁻¹, moving the atoms mostly perpendicular to c, with 54% of its kinetic energy on Bi, 22% on Te and 19% on O; and the lowest mode of the waves that double the cell, at L, is 52 cm⁻¹, moving the atoms mostly perpendicular to c, with 70% of its kinetic energy on Bi, 16% on Te and 11% on O. A mode can be low because its atoms are heavy, so these shares needn't show which atom is held most loosely.", "A separate calculation of its harmonic spectrum, by frozen waves, found no imaginary mode at its own wavevectors.", "The remaining notes are on the crystal's structure and ground state.", "Without spin–orbit coupling, a wide gap in r²SCAN of an oxide of Bi is typically within about 10% of the measured edge of absorption."]}, "run_times": {"this_property": ["Drawing of randomly displaced supercells: 2 s on 4 vCPUs (AMD EPYC).", "r²SCAN single point, 148 runs: from 9 s (27 atoms, 12 k-points) to 25 s (45 atoms, 9 k-points) on 4 vCPUs (AMD EPYC), summing to 39 min.", "r²SCAN single point, 14 runs (45 atoms, 12 k-points): 8 to 13 s each on 16 vCPUs (AMD EPYC), summing to 2.3 min.", "r²SCAN DFPT permittivity and Born charges with their ground state (9 atoms, 96 k-points, further k-points of its own for the field's response): 18 s on 4 vCPUs (Intel Xeon 6975P-C).", "phono3py and FourPhonon, phonon Boltzmann transport with three-phonon scattering and randomly sampled four-phonon processes, after a fit of force constants to given forces (9 atoms, 1,331 three-phonon q-points): 4.8 min on 16 vCPUs (Intel Xeon).", "Together these used 4.5 vCPU-hours."]}}